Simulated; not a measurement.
{"material": "amorphous Al₇₇B₁₅Na₈ oxide", "family": "silicate glasses and oxynitrides", "design": {"base": "Al", "second": "B", "second_percent": 15, "third": "Na", "third_percent": 8, "fourth": null, "fourth_percent": 0, "nitrogen": 0}, "nominal_atomic_percent": {"Al": 31.82, "B": 6.2, "Na": 3.31, "O": 58.68}, "method": "One cell of this glass, which learned potentials quenched from the melt and DFT then relaxed. One cell's values scatter about the glass's. Springs kept the hot anions from pairing. So fast a quench leaves more disorder than a real glass has, and the composition may really crystallise or unmix. VASP then calculated the cells in r²SCAN+rVV10 at one k-point, without spin. A cell counts as relaxed if no force is over 0.15 eV/Å. A learned potential proposes how the ions follow a strain or a field, and directions in which it slides are pinned. That can leave one cell's modulus a fifth too high. The moduli are Voigt's averages, an upper bound. Neighbours are counted within 1.32 times the cation's usual distance to its three nearest anions, and their means are over the cations. The mean bond length averages each kind of bond's median. The formation energy is from the elements' crystals and molecules, whose runs had their own cutoff and k-meshes, with no correction. The electrons' responses are plain r²SCAN's. The spectrum is of independent electrons on a finer mesh, with the empty bands raised by HSE06's shift. Tauc's line is fitted where α is 30,000 to 200,000 per cm, and no gap is given where it ends well below the cells' lowest transitions. The index is at 633 nm, from ε∞ in a finite field, with that spectrum's dispersion.", "check_against_measurements": {"summary": "Against measurements on dense films and bulk glasses of oxides and oxynitrides, this method's mean error, and its root-mean-square error in a change, were: density 1% low and 5% (45 cases); Young's modulus 18% low and 21% (29 cases); index 1% high and 3% (34 cases); dielectric constant κ 3% low and 37% (76 cases); Tauc gap 13% low and 23% (31 cases, and 1 with no value). Over amorphous materials of all sorts, they were 1% high and 2% for 50 bond lengths, and 1% high and 13% for 53 coordination numbers. No formation energy or thermal conductivity was compared.", "properties": {"density": {"bar": "met", "least_change_taken_as_resolved": "12%"}, "Young's modulus": {"bar": "missed, with an error in a change of 21% (23% among films), against a bar of 11% and 64% for predicting no change", "least_change_taken_as_resolved": "26%"}, "refractive index": {"bar": "missed, with an error in a change of 4.1% among films, against a bar of 3.5% and 19% for predicting no change", "least_change_taken_as_resolved": "7%"}, "dielectric constant κ": {"bar": "missed, with an error in a change of 37% (45% among films), against a bar of 15% and 90% for predicting no change", "least_change_taken_as_resolved": "57%"}, "Tauc gap": {"bar": "missed, with an error in a change of 23%, against a bar of 9% and 39% for predicting no change", "least_change_taken_as_resolved": "26%"}, "mean bond length": {"bar": "missed, with an error in a change of 2.7% among films, against a bar of 2% and 22% for predicting no change", "least_change_taken_as_resolved": "4%"}, "mean coordination number": {"bar": "missed, with an error in a change of 13% (15% among films), against a bar of 10% and 69% for predicting no change", "least_change_taken_as_resolved": "17%"}}}, "atoms_in_the_cell": {"Al": 31, "B": 6, "Na": 3, "O": 57}, "density_g_per_cm3": 2.834, "youngs_modulus_gpa": 122.997, "mean_coordination": 4.575, "mean_bond_length_angstrom": 1.859, "formation_energy_ev_per_atom": -3.066, "static_dielectric_constant": 7.025, "refractive_index": 1.613, "tauc_gap_ev": 5.719, "bulk_modulus_gpa": 103.043, "shear_modulus_gpa": 47.268, "electronic_dielectric_constant": 2.566, "hse06_gap_between_levels_at_gamma_ev": 5.377, "failures": [], "structure_from_the_learned_potential": {"cubic_cell_side_angstrom": 10.331, "positions_angstrom": {"Al": [[5.363, 2.048, 7.572], [3.482, 9.821, 8.726], [6.624, 0.961, 2.677], [3.998, 3.517, 4.979], [2.501, 3.767, 2.257], [7.606, 6.314, 3.378], [7.918, 0.76, 7.986], [0.897, 3.242, 4.951], [5.429, 8.239, 4.025], [8.777, 8.78, 9.195], [0.466, 6.908, 7.503], [4.385, 9.651, 1.797], [5.913, 5.211, 6.659], [5.002, 4.867, 9.476], [7.736, 6.22, 0.465], [8.954, 5.299, 5.87], [7.397, 3.869, 8.507], [2.144, 4.747, 7.348], [10.286, 3.022, 7.664], [4.719, 2.668, 1.642], [9.93, 0.943, 5.646], [1.942, 0.942, 0.976], [7.939, 8.852, 2.781], [3.1, 6.72, 9.499], [8.823, 8.68, 5.939], [2.301, 8.782, 3.286], [9.333, 0.248, 0.795], [2.662, 1.622, 7.035], [5.643, 8.123, 9.561], [1.197, 8.683, 9.878], [9.982, 2.464, 2.658]], "B": [[1.634, 9.557, 6.029], [5.336, 8.123, 6.916], [1.932, 6.686, 1.754], [7.097, 0.799, 5.4], [7.528, 3.732, 1.934], [9.846, 5.018, 9.364]], "Na": [[10.069, 5.533, 2.364], [3.238, 6.479, 5.048], [4.862, 5.684, 2.118]], "O": [[8.242, 8.084, 4.331], [6.211, 9.367, 2.874], [9.375, 6.943, 6.451], [8.72, 5.289, 4.184], [6.87, 5.116, 9.631], [2.331, 10.14, 7.075], [2.392, 4.133, 5.486], [1.387, 7.374, 2.79], [9.727, 2.11, 4.319], [5.982, 6.666, 3.753], [10.035, 9.021, 0.529], [8.313, 0.105, 5.284], [2.475, 5.457, 1.9], [4.703, 3.996, 0.579], [4.623, 9.281, 0.107], [1.006, 3.552, 3.135], [4.143, 2.235, 6.164], [5.461, 3.96, 7.92], [5.719, 6.845, 7.222], [8.246, 0.202, 2.185], [6.495, 1.348, 4.354], [8.835, 3.404, 1.815], [0.249, 1.347, 1.403], [7.375, 7.806, 9.832], [4.784, 6.644, 10.071], [1.924, 7.203, 0.478], [9.243, 3.814, 8.915], [6.601, 0.961, 6.67], [8.11, 7.315, 1.936], [2.259, 9.008, 4.974], [6.597, 2.73, 2.062], [9.405, 5.74, 0.064], [1.99, 10.319, 9.849], [0.03, 8.152, 8.625], [7.615, 4.705, 6.865], [3.979, 8.285, 2.981], [3.295, 5.186, 8.685], [9.387, 1.576, 7.267], [5.096, 8.918, 8.041], [0.207, 9.567, 5.969], [1.712, 3.005, 7.896], [2.787, 2.428, 1.179], [2.644, 8.202, 8.767], [5.17, 8.622, 5.677], [8.17, 9.253, 7.545], [3.957, 3.382, 3.2], [1.876, 6.391, 6.707], [4.0, 1.19, 8.369], [1.318, 1.685, 5.73], [8.472, 0.22, 9.621], [10.212, 4.087, 6.213], [5.017, 0.956, 1.882], [4.983, 4.858, 5.311], [2.56, 10.086, 2.136], [0.558, 5.419, 8.567], [6.947, 2.168, 8.644], [7.191, 5.08, 1.911]]}}, "structure_relaxed_by_dft": {"cubic_cell_side_angstrom": 10.332, "positions_angstrom": {"Al": [[5.361, 2.048, 7.583], [3.487, 9.816, 8.73], [6.619, 0.976, 2.672], [4.0, 3.508, 4.98], [2.499, 3.775, 2.257], [7.603, 6.32, 3.379], [7.915, 0.755, 7.992], [0.897, 3.235, 4.948], [5.419, 8.239, 4.022], [8.781, 8.78, 9.193], [0.475, 6.914, 7.495], [4.399, 9.651, 1.805], [5.923, 5.207, 6.662], [5.011, 4.868, 9.476], [7.744, 6.229, 0.466], [8.958, 5.297, 5.871], [7.404, 3.865, 8.518], [2.152, 4.743, 7.334], [10.289, 3.016, 7.664], [4.709, 2.672, 1.644], [9.927, 0.942, 5.651], [1.946, 0.939, 0.98], [7.927, 8.862, 2.788], [3.095, 6.712, 9.488], [8.83, 8.682, 5.943], [2.301, 8.789, 3.284], [9.331, 0.249, 0.794], [2.663, 1.618, 7.049], [5.646, 8.126, 9.567], [1.198, 8.68, 9.874], [9.985, 2.46, 2.655]], "B": [[1.636, 9.564, 6.03], [5.34, 8.128, 6.91], [1.925, 6.693, 1.749], [7.087, 0.8, 5.404], [7.527, 3.738, 1.937], [9.856, 5.025, 9.367]], "Na": [[10.067, 5.53, 2.373], [3.246, 6.474, 5.037], [4.869, 5.694, 2.111]], "O": [[8.232, 8.093, 4.337], [6.193, 9.373, 2.869], [9.381, 6.939, 6.45], [8.715, 5.291, 4.185], [6.879, 5.118, 9.636], [2.328, 10.142, 7.085], [2.393, 4.125, 5.488], [1.376, 7.386, 2.784], [9.74, 2.1, 4.316], [5.979, 6.666, 3.757], [10.037, 9.023, 0.522], [8.31, 0.113, 5.289], [2.471, 5.463, 1.904], [4.704, 4.002, 0.58], [4.629, 9.28, 0.112], [1.005, 3.55, 3.138], [4.142, 2.233, 6.175], [5.475, 3.956, 7.926], [5.734, 6.846, 7.204], [8.234, 0.204, 2.177], [6.481, 1.346, 4.354], [8.834, 3.398, 1.818], [0.251, 1.339, 1.405], [7.377, 7.804, 9.827], [4.782, 6.645, 10.061], [1.921, 7.203, 0.468], [9.252, 3.814, 8.919], [6.593, 0.961, 6.681], [8.1, 7.328, 1.938], [2.257, 9.022, 4.969], [6.588, 2.744, 2.074], [9.414, 5.742, 0.073], [1.996, 10.312, 9.857], [0.031, 8.157, 8.617], [7.626, 4.706, 6.876], [3.972, 8.273, 2.977], [3.311, 5.185, 8.663], [9.384, 1.573, 7.271], [5.095, 8.913, 8.045], [0.2, 9.568, 5.965], [1.712, 3.005, 7.901], [2.783, 2.429, 1.185], [2.643, 8.198, 8.758], [5.166, 8.633, 5.672], [8.171, 9.254, 7.545], [3.952, 3.386, 3.203], [1.879, 6.386, 6.693], [4.001, 1.186, 8.38], [1.318, 1.683, 5.74], [8.466, 0.217, 9.623], [10.213, 4.079, 6.214], [5.019, 0.962, 1.872], [4.988, 4.841, 5.321], [2.572, 10.098, 2.144], [0.569, 5.428, 8.567], [6.949, 2.165, 8.654], [7.199, 5.091, 1.91]]}}, "run_times": ["melt and quench on the learned potential PET-MAD-S 1.6 (with VASP's single points, to correct its pressure), 6 runs (97 to 101 atoms): 4,922 to 10,491 s each on 4 vCPUs (AMD EPYC).", "r²SCAN+rVV10 relaxation in VASP, 6 runs (97 to 101 atoms): 291 to 474 s each on 16 vCPUs (AMD EPYC).", "r²SCAN response to a field in VASP, 4 runs (97 to 101 atoms): 482 to 1,374 s each on 16 vCPUs (AMD EPYC, Intel Xeon).", "r²SCAN+rVV10 force constants in VASP, 4 runs (97 to 101 atoms): 726 to 848 s each on 16 vCPUs (AMD EPYC, Intel Xeon).", "r²SCAN+rVV10 elastic constants in VASP, 6 runs (97 to 101 atoms): 511 to 1,483 s each on 16 vCPUs (AMD EPYC, Intel Xeon).", "HSE06 levels in VASP, 4 runs (97 to 101 atoms): 45 to 123 s each on 16 vCPUs (AMD EPYC, Intel Xeon).", "r²SCAN optical spectrum in VASP, 4 runs (97 to 101 atoms): 295 to 608 s each on 16 vCPUs (AMD EPYC, Intel Xeon)."]}